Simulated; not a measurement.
{"formula": "NbCrGaC", "space_group": "P-3m1", "property": "relaxed structure and formation energy", "method": {"name": "r²SCAN", "program": "dft", "known_error": "On magnetic metals in our tests, it missed measured formation enthalpies by 0.08 eV per atom and volumes by 2% on average. Its competing phases and elements may have used any of our builds. Put on one zero, their energies agreed within 0.13 meV per atom in nine of ten, but about one magnetic run in fifty ended in another state."}, "notes": ["A learned potential took the relaxation's first steps, and DFT finished it. No distortion of lower symmetry was looked for, except any that an order of spins or orbitals brings, so the crystal may be unstable against one.", "The hull is built from a list of measured and predicted phases of these elements, in the same method. Most of those were relaxed by a learned potential and then loosely by DFT, which in a few left the potential's cell as it was.", "In our tests the cohesive energies of 22 transition metals missed by 0.4 eV per atom on average, and a compound carries its elements' errors in proportion.", "The states at the Fermi level are averaged over about 0.1 eV.", "A label such as C1 counts that element's sites, in the structure's order.", "The formation energy is relative to bcc Nb, antiferromagnetic bcc Cr, α-Ga and graphite.", "Our list of phases has no other structure of this formula, so none was compared.", "r²SCAN puts the magnetic metals Cr, Fe and Co too low in energy beside many of their compounds, so one that has been made can seem unstable, most of all where that element is among its competing phases. In our tests, the formation energies of CoSb, Co₂P, Zr₂Co, HfCo₂, FeGe, FeSi and Cr₃Si lay about 0.1 to 0.2 eV per atom above measured ones, but those of Pt's alloys with Cr or Fe (CrPt₃, FePt, FePt₃ and Fe₃Pt) lay about as far below.", "r²SCAN can give a metal moments that are too large, or that the real one lacks, and can choose the wrong order."], "structure": {"cell": {"a": 3.075, "c": 13.09}, "sites": [["Nb", "2d", "1/3", "2/3", 0.0954], ["Cr", "2d", "1/3", "2/3", 0.4244], ["Ga", "2d", "1/3", "2/3", 0.7351], ["C", "1a", 0, 0, 0], ["C", "1b", 0, 0, 0.5]], "relaxed_in": "r²SCAN", "before_relaxation": {"source": "a calculated one from the Open Quantum Materials Database", "space_group": "P-3m1", "cell": {"a": 3.034, "c": 13.001}, "sites": [["Nb", "2d", "1/3", "2/3", 0.0984], ["Cr", "2d", "1/3", "2/3", 0.4245], ["Ga", "2d", "1/3", "2/3", 0.7289], ["C", "1a", 0, 0, 0], ["C", "1b", 0, 0, 0.5]]}}, "values": {"formation_energy_eV_per_atom": -0.33, "energy_above_hull_meV_per_atom": 55, "cohesive_energy_eV_per_atom": 5.42, "band_gap_eV": 0.0, "states_at_fermi_level_per_eV_per_atom": 0.38, "unenhanced_sommerfeld_coefficient_mJ_per_K2_per_mol_of_atoms": 0.9, "density_g_per_cm3": 7.02, "volume_Å3_per_atom": 13.4, "magnetic_order": "antiferromagnetic", "kind_of_order_is_decided_in_this_method": true, "net_moment_μB_per_formula_unit": 0.0, "dimensions_of_bonding": 3, "is_polar": false, "nearest_neighbours_Å": {"Cr–C": 2.03, "Nb–C": 2.17, "Cr–Ga": 2.74}, "neighbours": {"Nb": "3 C at 2.17 Å, 3 Ga at 2.84 Å and 9 Nb (3 at 3.06 and 6 at 3.07 Å)", "Cr": "3 C at 2.03 Å, 9 Cr (3 at 2.66 and 6 at 3.07 Å) and 3 Ga at 2.74 Å", "Ga": "3 Cr at 2.74 Å, 3 Nb at 2.84 Å and 6 Ga at 3.07 Å [anticuboctahedron]", "C1": "6 Nb at 2.17 Å [CNb₆ octahedron]", "C2": "6 Cr at 2.03 Å [CCr₆ octahedron, angles 82 to 98°]"}, "lowest_mixture_of_other_formulas": [{"formula": "Nb6C5", "space_group": "P3_112", "share_of_atoms": 0.458, "formation_energy_eV_per_atom": -0.702, "structure_is_by_analogy": true}, {"formula": "CrGa", "space_group": "P4/mmm", "share_of_atoms": 0.306, "formation_energy_eV_per_atom": -0.126, "structure_is_by_analogy": true}, {"formula": "Cr2GaC", "space_group": "P6_3/mmc", "share_of_atoms": 0.167, "formation_energy_eV_per_atom": -0.105, "structure_is_from": "the Materials Project"}, {"formula": "CrGa4", "space_group": "Im-3m", "share_of_atoms": 0.069, "formation_energy_eV_per_atom": -0.105, "structure_is_from": "the Materials Project"}], "energy_above_that_mixture_meV_per_atom": 55}, "notes_on_the_results": {"notes": ["Through its 3 C, Nb shares edges with 3 Nb, and corners with 9 Nb (Nb–C–Nb 90 to 180°). Through its 3 C, Cr shares edges with 3 Cr, and corners with 9 Cr (Cr–C–Cr 98 to 180°). That count leaves out Ga."]}, "run_times": {"relaxation_and_ground_state": ["The learned potential PET-OMat, first guess at the structure, which DFT may not use (8 atoms): 8 s on 4 vCPUs (AMD EPYC).", "r²SCAN single point, 11 runs (8 atoms): from 7 s (441 k-points, light settings) to 17 s (768 k-points, spin-polarised, light settings) on 4 vCPUs (AMD EPYC), summing to 2.4 min.", "r²SCAN single point, 14 runs (spin-polarised): from 9 s (16 atoms, 338 k-points, light settings) to 63 s (32 atoms, 192 k-points, light settings) on 16 vCPUs (AMD EPYC), summing to 5.0 min.", "r²SCAN relaxation, 6 runs (spin-polarised): from 13 s (8 atoms, 432 k-points, 7 steps) to 44 s (16 atoms, 192 k-points, 6 steps) on 16 vCPUs (AMD EPYC), summing to 2.5 min.", "r²SCAN single point with band energies (8 atoms, 972 k-points, bands at 192 k-points, spin-polarised): 22 s on 16 vCPUs (AMD EPYC).", "Together these used 2.3 vCPU-hours."]}}